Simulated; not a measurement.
{"formula": "KTlCl4", "space_group": "I4_1/a", "property": "phonon spectrum", "method": {"name": "harmonic phonons by finite displacements in r²SCAN+rVV10", "program": "The DFT code for the forces and phonopy 4.13 for the interpolation, with our own scripts for the force constants and sums", "known_error": "In our tests of r²SCAN on insulators without moments, the highest optical frequency at Γ, without any longitudinal shift, was typically 1.3% from the measured one (91 crystals) and the entropy at 298 K 1.2% (62), with nine in ten within about 6 and 4%, but one soft polar mode was 30% too low."}, "notes": ["The force constants are from frozen waves at 4 distinct wavevectors, on a superlattice that is at least 13 Å across.", "The LO–TO splitting is from Born charges and ε∞ found by perturbation theory with r²SCAN.", "The optical frequencies at Γ are without the shift of the longitudinal modes.", "The sums over the modes are given whether or not the crystal survives to each temperature, and leave out anharmonicity and thermal expansion.", "An instability between the calculated wavevectors could be missed, as could a weak one to a uniform strain.", "The Debye temperature is that of a Debye spectrum with the same mean frequency, and can lie far from the usual one, which rests on the sound waves.", "The dispersion's lines are in the reciprocal axes of the conventional cell, and run from Γ up to the wave that doubles the primitive cell. A point with * is interpolated, which is least sure for the lowest branches, and can make a real mode imaginary. At ζ = 0 the longitudinal modes have their shift for that direction.", "Wavevectors q are in the reciprocal axes of the conventional cell.", "The vibrations are calculated without spin–orbit coupling, which can shift them with such heavy atoms.", "The remaining notes are on the crystal's structure and ground state.", "The gap of a halide in r²SCAN+rVV10 is typically 25 to 35% too narrow, by our tests."], "caution": "The crystal's structure or ground state is in some doubt; see the notes after the results.", "values": {"has_imaginary_modes": false, "highest_frequency_cm-1": 300, "optical_frequencies_at_gamma_cm-1": [34, 44, 44, 45, 45, 51, 70, 76, 78, 78, 86, 89, 89, 94, 103, 110, 110, 120, 138, 138, 138, 143, 146, 146, 153, 265, 275, 275, 276, 279, 282, 282, 285], "highest_longitudinal_frequency_at_gamma_cm-1": 300, "frequencies_at_zone_boundary_cm-1": {"q = (0, 0, 1)": [24, 24, 35, 35, 37, 37, 54, 54, 67, 67, 68, 68, 79, 79, 80, 80, 102, 102, 120, 120, 120, 120, 131, 131, 153, 153, 165, 165, 276, 276, 278, 278, 282, 282, 286, 286], "q = (1/2, 0, 1/2)": [27, 27, 31, 39, 41, 45, 46, 58, 59, 64, 70, 77, 78, 82, 87, 98, 102, 104, 111, 113, 119, 121, 134, 142, 148, 150, 151, 156, 266, 269, 276, 279, 280, 285, 285, 296], "q = (1/2, 1/2, 0)": [28, 28, 33, 33, 41, 41, 55, 55, 59, 59, 68, 68, 74, 74, 97, 97, 108, 108, 122, 122, 127, 127, 132, 132, 145, 145, 148, 148, 268, 268, 276, 276, 285, 285, 287, 287]}, "dispersion_cm-1": {"(ζ, 0, 0)": {"ζ = 0": [0, 0, 0, 34, 44, 44, 45, 51, 62, 70, 76, 78, 78, 86, 89, 90, 94, 103, 110, 110, 120, 138, 138, 143, 146, 146, 153, 156, 265, 275, 275, 279, 282, 282, 285, 300], "ζ = 1/2*": [27, 28, 33, 36, 44, 45, 47, 55, 61, 63, 66, 76, 79, 87, 90, 98, 100, 101, 110, 114, 117, 127, 131, 141, 150, 150, 152, 154, 266, 270, 276, 279, 281, 283, 287, 296], "ζ = 1": [24, 24, 35, 35, 37, 37, 54, 54, 67, 67, 68, 68, 79, 79, 80, 80, 102, 102, 120, 120, 120, 120, 131, 131, 153, 153, 165, 165, 276, 276, 278, 278, 282, 282, 286, 286]}, "(ζ, ζ, 0)": {"ζ = 0": [0, 0, 0, 34, 44, 44, 45, 51, 62, 70, 76, 78, 78, 86, 89, 90, 94, 103, 110, 110, 120, 138, 138, 143, 146, 146, 153, 156, 265, 275, 275, 279, 282, 282, 285, 300], "ζ = 1/4*": [19, 22, 36, 37, 39, 45, 49, 50, 63, 64, 68, 73, 79, 85, 86, 96, 101, 103, 112, 118, 126, 127, 132, 142, 142, 149, 152, 153, 268, 270, 276, 278, 280, 282, 287, 296], "ζ = 1/2": [28, 28, 33, 33, 41, 41, 55, 55, 59, 59, 68, 68, 74, 74, 97, 97, 108, 108, 122, 122, 127, 127, 132, 132, 145, 145, 148, 148, 268, 268, 276, 276, 285, 285, 287, 287]}, "(0, 0, ζ)": {"ζ = 0": [0, 0, 0, 34, 44, 44, 45, 45, 64, 70, 76, 78, 78, 89, 89, 89, 94, 103, 110, 110, 120, 138, 138, 138, 143, 146, 146, 176, 275, 275, 275, 279, 282, 282, 285, 289], "ζ = 1/2*": [15, 15, 26, 35, 39, 39, 51, 51, 64, 69, 73, 73, 74, 84, 84, 91, 93, 109, 113, 115, 115, 130, 134, 134, 150, 150, 153, 173, 275, 275, 276, 279, 282, 282, 285, 288], "ζ = 1": [24, 24, 35, 35, 37, 37, 54, 54, 67, 67, 68, 68, 79, 79, 80, 80, 102, 102, 120, 120, 120, 120, 131, 131, 153, 153, 165, 165, 276, 276, 278, 278, 282, 282, 286, 286]}}, "density_of_states": {"bin_width_cm-1": 20, "percent_of_modes": [1, 11, 11, 12, 10, 11, 9, 11, 1, 0, 0, 0, 0, 11, 11]}, "mean_frequency_cm-1": 131, "mean_frequency_by_element_cm-1": {"K": 112, "Tl": 79, "Cl": 148}, "debye_temperature_of_the_mean_frequency_K": 251, "widest_gap_cm-1": 88, "branch_groups": [{"branches": 28, "range_cm-1": [0, 176], "kinetic_energy_percent": {"Cl": 60, "K": 21, "Tl": 18}}, {"branches": 8, "range_cm-1": [264, 300], "kinetic_energy_percent": {"Cl": 89, "Tl": 11}}], "zero_point_energy_meV_per_atom": 24.3, "vibrational_free_energy_meV_per_atom": {"50 K": 23, "100 K": 15, "200 K": -13, "298 K": -53, "600 K": -217, "1000 K": -495}, "vibrational_entropy_J_per_K_mol_atoms": {"50 K": 8.9, "100 K": 19.4, "200 K": 33.8, "298 K": 43.1, "600 K": 60.1, "1000 K": 72.8}, "isochoric_heat_capacity_J_per_K_mol_atoms": {"50 K": 11.8, "100 K": 18.3, "200 K": 22.6, "298 K": 23.8, "600 K": 24.7, "1000 K": 24.8}, "isochoric_specific_heat_at_298_K_J_per_g_K": 0.371, "mean_on_site_force_constant_N_per_m": {"K": 32, "Tl": 162, "Cl": 63}, "rms_displacement_along_one_axis_at_298_K_Å": {"K": 0.182, "Tl": 0.168, "Cl": 0.197}, "rms_displacement_along_one_axis_at_0_K_Å": {"K": 0.069, "Tl": 0.045, "Cl": 0.071}, "rms_displacement_by_axis_at_298_K_Å": {"K": {"c": 0.178, "perpendicular to c": 0.184}, "Tl": {"c": 0.182, "perpendicular to c": 0.161}, "Cl": {"c": 0.186, "perpendicular to c": 0.203}}}, "structure": {"origin_choice": 2, "cell": {"a": 6.888, "c": 14.901}, "sites": [["K", "4a", 0, 0.25, 0.125], ["Tl", "4b", 0, 0.25, 0.625], ["Cl", "16f", 0.1733, 0.0037, 0.7138]], "relaxed_in": "r²SCAN+rVV10", "starting_structure": "a measured one from the Crystallography Open Database"}, "ground_state": {"method": "r²SCAN+rVV10", "program": "dft", "energy_above_hull_meV_per_atom": 0, "magnetic_order": "none"}, "notes_on_the_results": {"notes": ["The zone's boundary is listed only where a wave doubles the cell. The softest mode there has 56% of its kinetic energy on Tl and 35% on Cl, and moves the atoms mostly perpendicular to c.", "The remaining notes are on the crystal's structure and ground state.", "Only estimates put some other structures of this formula higher, so one may still be lower. They rest on stored DFT results in the DFT code's r²SCAN, shifted by a fit to the scale of the DFT code's r²SCAN+rVV10. Only the shift depends on structures that a learned potential relaxed."]}, "run_times": {"this_property": ["r²SCAN+rVV10 single point (12 atoms, 4×4×4 k-mesh): 16 s on 4 vCPUs (AMD EPYC).", "r²SCAN+rVV10 single point, 42 runs: from 9 s (12 atoms, 4×4×4 k-mesh) to 23 s (24 atoms, 32 k-points) on 16 vCPUs, summing to 12 min.", "r²SCAN DFPT permittivity and Born charges with their ground state (12 atoms, 4×4×4 k-mesh, further k-points of its own for the field's response): 13 s on 16 vCPUs (Intel Xeon).", "phonopy, phonon spectrum and thermal properties from given force constants (12 atoms): 12 s on 4 vCPUs (Intel Xeon).", "phonopy, phonon density of states from given force constants (12 atoms): 7 s on 4 vCPUs (Intel Xeon).", "phonopy, phonon dispersion from given force constants (12 atoms): 2 s on 4 vCPUs (Intel Xeon).", "Together these used 3.2 vCPU-hours."]}}